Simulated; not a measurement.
{"formula": "NiIn", "space_group": "P6/mmm", "property": "surface energy and work function", "of": {"face": "(1 0 -1 0)", "terminations": ["In, with 2 Ni at 0.75 Å beneath it as cut", "NiIn, with In at 1.51 Å beneath it as cut"]}, "method": {"name": "r²SCAN on a slab", "program": "dft", "known_error": "In our r²SCAN tests, work functions were 0.2 eV too low on average and up to 0.7 (37 faces of 16 crystals), and five elements' mean surface energies within 21% of measurement; compounds' are untested."}, "notes": ["The slab has no spin, so any moment that Ni would take up at the face is left out.", "The surface stress is rough: in our test on one face of a metal, it went from 0.8 to 1.9 N/m with the mesh and the thickness.", "The cut breaks 17.7 Ni–In (2.61 to 2.64 Å), 8.9 Ni–Ni (2.61 Å) and 4.4 In–In (3.02 Å) bonds per nm², for the two new faces together.", "The slab's two sides differ, so its energy and stress are their means, and any pair of numbers is in the order of the terminations.", "The slab is bare and stoichiometric. A learned potential (PET-OMat) chose its cut and starting positions, from which r²SCAN relaxed it, with its middle held. A reconstruction may have been missed, and no other thickness was tried."], "caution": "The crystal's structure or ground state is in some doubt; see the notes after the results.", "structure": {"cell": {"a": 5.222, "c": 4.323}, "sites": [["Ni", "3f", 0.5, 0, 0], ["In", "1a", 0, 0, 0], ["In", "2d", "1/3", "2/3", 0.5]], "relaxed_in": "r²SCAN", "starting_structure": "a calculated one from the Materials Project", "slab": {"atoms": 18, "thickness_A": 13.6, "surface_cell": {"a": 4.32, "b": 5.22, "gamma": 90.0}}}, "values": {"mean_surface_energy_J_per_m2": 1.36, "work_function_eV": [4.18, 4.39], "mean_tensile_surface_stress_averaged_over_directions_N_per_m": 0.5, "outer_atoms_move_out_from_slab_middle_A": [{"In": -0.06}, {"In": 0.02, "Ni": -0.16}]}, "ground_state": {"method": "r²SCAN", "program": "dft", "energy_above_hull_meV_per_atom": 0, "magnetic_order": "none"}, "notes_on_the_results": {"notes": ["Another cut of this face gives 1.33 J/m².", "The remaining notes are on the crystal's structure and ground state.", "Learned potentials relaxed some other structures of this formula and put them higher, and DFT didn't calculate them, so one may still be lower."]}, "run_times": {"this_property": ["The learned potential PET-OMat, screening and relaxations of candidate slabs, 3 runs (at most 112 atoms): from 28 s (1 face) to 2.2 min (12 faces) on 16 vCPUs (Intel Xeon), summing to 3.3 min.", "r²SCAN relaxation in a fixed cell, 6 runs (cell with vacuum): from 53 s (24 atoms, 49 k-points, 4 steps) to 13 min (60 atoms, 21 k-points, 4 steps) on 16 vCPUs, summing to 30 min.", "r²SCAN single point, 8 runs: from 33 s (24 atoms, 121 k-points, cell with vacuum) to 3.0 min (60 atoms, 55 k-points, cell with vacuum) on 16 vCPUs, summing to 11 min.", "r²SCAN single point, 3 runs (6 atoms): from 19 s (1,815 k-points) to 1.8 min (2,541 k-points) on 4 vCPUs (Intel Xeon), summing to 3.5 min.", "Together these used 12 vCPU-hours.", "These runs were for 6 cuts of its faces together."]}}